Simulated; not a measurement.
{"formula": "ZnAlBS4", "space_group": "I-4", "property": "second-order optical susceptibility", "method": {"name": "r²SCAN perturbation theory to third order, for the electrons at low frequency with the ions held", "program": "The DFT code, with our own scripts for the figures over directions", "known_error": "In our tests on 17 crystals with gaps over 1.5 eV in r²SCAN, a main entry was typically 15% from the one measured with infrared light and at worst 3 times it, in NaNO₂, and small entries were far rougher."}, "notes": ["The response has local fields but no excitons, and keeps r²SCAN's own gap, which is about 3.5 eV on its k-mesh, though a mesh can miss the band edges.", "d is half of χ⁽²⁾, in Voigt's notation with x, y and z along a, b and c. Symmetry, and Kleinman's at low frequency, gives the entries that aren't listed, and all change sign in the inverted crystal.", "A powder's d is Kurtz and Perry's root mean square over orientations, which ignores phase matching. The largest d is a size, without its sign.", "Miller's ratio is the powder's d over the cube of the mean linear susceptibility.", "The remaining notes are on the crystal's structure and ground state.", "The gap in r²SCAN is typically 20 to 30% too narrow, by our tests."], "values": {"powder_d_pm_per_V": 6.67, "largest_d_with_pump_and_harmonic_polarised_alike_pm_per_V": 9.11, "light_polarised_for_that_d": "at θ = 55° from z and φ = 43° from x", "d_pm_per_V": {"d14": -7.87, "d31": -0.48}, "refractive_indices_for_light_polarised": {"across c": 2.267, "along c": 2.274}, "miller_ratio_pm_per_V": 0.093}, "structure": {"cell": {"a": 5.352, "c": 9.155}, "sites": [["Zn", "2a", 0, 0, 0], ["Al", "2b", 0, 0, 0.5], ["B", "2c", 0, 0.5, 0.25], ["S", "8g", 0.213, 0.2765, 0.36]], "relaxed_in": "r²SCAN", "starting_structure": "a calculated one, made by putting other elements into a structure from the Materials Project or the Crystallography Open Database and relaxing it with the learned potential PET-OMat"}, "ground_state": {"method": "r²SCAN", "program": "dft", "energy_above_hull_meV_per_atom": 28, "magnetic_order": "none"}, "run_times": {"this_property": ["r²SCAN DFPT Raman tensors and χ⁽²⁾ with their ground state (7 atoms, 3×3×3 k-mesh, 6×6×6 k-mesh for the density and further k-points of its own for the field's response): 35 s on 16 vCPUs (Intel Xeon)."]}}